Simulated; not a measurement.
{"formula": "LaCuOSe", "space_group": "P4/nmm", "property": "point defect", "of": {"defect": "Mg on Cu's site"}, "method": {"name": "HSE06 supercell at one k-point, with the atoms held where r²SCAN left them after a search in PBEsol, and corrected for its size", "program": "VASP 6.6.1, with our DFT code for the band gap and the permittivities, and pydefect 0.10.1 for the correction", "known_error": "Twenty donors' levels were 0.13 eV from measured ones on average, but the eight deeper than 0.1 eV were 0.3 off and the worst 1.2."}, "notes": ["Charges from +1 to −1 were calculated, in a supercell of 64 atoms whose images lie 11.5 Å apart. There, at one mean-value k-point, away from Γ, VASP relaxed twelve defect structures with PBEsol, and then, with r²SCAN, the best at each charge that the defect held. A relaxation stops, often at its first step in the second functional, once it is predicted to gain under 4 meV more in the first or 8 meV in the second, and that gain is counted. One that runs out of steps may have up to 50 meV left. The size correction (after Kumagai and Oba) uses a static permittivity of 17 to 21 by axis.", "This Mg has its usual valence at a charge of +1, so at −1 the last electrons may be trapped on the host's atoms beside it, or lie in its own 3s shell. Only the nearest neighbours are listed, so longer bonds may be left out.", "The remaining notes are on the crystal's structure and ground state.", "r²SCAN puts Cu's and Ag's filled d levels too high, so such a compound's gap is typically 0.6 to 1.1 eV too narrow, and can close."], "caution": "Some of these results are doubtful; see the notes after them.", "structure": {"origin_choice": 2, "cell": {"a": 4.057, "c": 8.815}, "sites": [["La", "2c", 0.25, 0.25, 0.3596], ["Cu", "2a", 0.75, 0.25, 0], ["O", "2b", 0.75, 0.25, 0.5], ["Se", "2c", 0.25, 0.25, 0.8331]], "relaxed_in": "r²SCAN", "starting_structure": "a measured one from the Crystallography Open Database"}, "values": {"host_band_gap_eV": 2.71, "stable_charges": null, "transition_levels": [{"charges": "+1/-1", "above_valence_band_eV": null, "below_conduction_band_eV": null}]}, "ground_state": {"method": "r²SCAN", "program": "our DFT code", "energy_above_hull_meV_per_atom": 0, "magnetic_order": "none"}, "notes_on_the_results": {"notes": ["VASP then ran HSE06 on two of the defect's structures and on the perfect cell, with the atoms held. Those are the states that were stable in r²SCAN or might become so, and the hybrid hasn't tested any other charge. The valence-band top is the perfect cell's highest level, moved by r²SCAN's step from its k-point to the true top, and the gap of 2.7 eV is HSE06's by our DFT code.", "As the Fermi level rises through the gap, the defect's charge seems to go from +1 to −1. (+1/−1) isn't settled: at a charge of 0, the search for a trapped electron found only one that has at most a quarter of its orbital on any one atom, and whose depth this method can't give. Whatever that state's energy, the charges +1 and −1 cross 2.35 eV above the valence-band top and 0.36 eV below the conduction-band bottom, so the donor level is at least that deep. The charge of −1 may not be stable at all, since the state at a charge of 0 may lie lower.", "Counting from the valence-band top, the study from r²SCAN's energies, in the same gap, has (+1/−1) unsettled at 2.23 eV.", "At a charge of +1, it has 4 Se at 2.52 Å and 4 Cu at 2.99 Å, where Cu had 4 Se at 2.51 Å and 4 Cu at 2.87 Å. At a charge of −1, it has 5 Cu at 2.55 to 3.31 Å, 4 Se at 2.57 to 2.70 Å and 1 La at 3.55 Å, where Cu had 4 Se at 2.51 Å and 4 Cu at 2.87 Å, and lies 0.4 Å off the site, and one Cu atom has moved 1.2 Å towards the defect's site.", "Much of the conduction-band bottom lies on La, whose 4f levels r²SCAN misplaces, so the defect's levels are less sure than usual.", "HSE06 often makes so wide a gap too narrow, by a few tenths of an eV or, in the widest, by over 2 eV, so levels may lie further from one edge or both than is given, and one just inside the true gap may be missed."]}, "run_times": {"this_property": ["Our DFT code, r²SCAN single point (8 atoms, 64 k-points): 8 s on 4 vCPUs (AMD EPYC).", "Our DFT code, HSE06 single point with band energies (8 atoms, 64 k-points, bands at 2 k-points): 39 s on 16 vCPUs (AMD EPYC).", "Our DFT code, r²SCAN single point with band energies (8 atoms, 128 k-points, bands at 4 k-points): 8 s on 4 vCPUs (AMD EPYC).", "Our DFT code, r²SCAN DFPT Γ-point phonons, permittivity and Born charges with their ground state (8 atoms, 100 k-points, further k-points of its own for the field's response): 32 s on 16 vCPUs (AMD EPYC).", "pydefect, finite-size charge corrections, 16 runs: 2 to 3 s each on 4 vCPUs, summing to 33 s.", "Its runs, timed or not, include those on the perfect crystal, and the semilocal search for the defect's structures."]}}